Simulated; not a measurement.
{"formula": "MnAlO4", "space_group": "I4_1md", "property": "magnetic moments under pressure", "method": {"name": "r²SCAN+U (U = 1.7 eV on Mn), from cells of slightly less and more volume with the shape and atoms relaxed, at 0 K", "program": "dft", "known_error": "In our tests of r²SCAN on three strongly magnetic metals, the net moment's fall with pressure was within 12% of the measured one in two of them, but three times too small in YFe₂, and in 29 crystals whose d ln m/d ln V was 1 or more, another meta-GGA found no magnetic order in half, and typically differed by a factor of two in the rest."}, "notes": ["The remaining notes are on the crystal's structure and ground state.", "r²SCAN+U can choose the wrong magnetic order, or give one to a crystal that really has none."], "caution": "The crystal's structure or ground state is in some doubt; see the notes after the results.", "structure": {"cell": {"a": 6.2, "c": 5.708}, "sites": [["Mn", "4a", 0, 0, 0], ["Al", "4a", 0, 0, 0.4919], ["O", "8b", 0, 0.302, 0.4935], ["O", "8b", 0, 0.3046, 0.9942]], "relaxed_in": "r²SCAN+U (U = 1.7 eV on Mn)", "starting_structure": "a calculated one from the Alexandria database"}, "values": {"log_moment_slope_with_log_volume": 0.99, "hydrostatic_bulk_modulus_GPa": 221}, "ground_state": {"method": "r²SCAN+U", "program": "dft", "energy_above_hull_meV_per_atom": 125, "magnetic_order": "ferromagnetic"}, "notes_on_the_results": {"notes": ["With 2% less and more volume (steps of 0.02 in ln V), and the shape and atoms relaxed, in the same magnetic order, the pressure changes by +4.63 and −4.22 GPa, which is a bulk modulus of 221 GPa. Each 1% of volume changes a by 0.36% and c by 0.28%.", "The integral of the spin density's size, which is 0.65 μB per atom, changes by −1.96% when squeezed and by +1.99% when stretched, so d ln m/d ln V is 0.99. The net moment doesn't change.", "The remaining notes are on the crystal's structure and ground state.", "The crystal comes out as a metal with its U, which suits insulators: a U favours moments, and an order of charges or orbitals that would open a gap can be missed."]}, "run_times": {"this_property": ["r²SCAN+U relaxation in a fixed cell, 5 runs (12 atoms, 768 k-points, spin-polarised): from 16 s (1 step) to 36 s (4 steps) on 16 vCPUs, summing to 2.1 min."]}}